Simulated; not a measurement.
{"formula": "C8H24Cl6N2Re", "space_group": "Fm-3m", "property": "orbital make-up of the electronic states", "method": {"name": "r²SCAN+rVV10, with Löwdin's projections of the states", "program": "our DFT code", "known_error": "In our tests on 61 crystals, our DFT code and VASP agreed within 0.05 eV on a centre and 1 point on a share nine times in ten, but another choice of orbitals often changes a share by 10 to 60% of itself, and typically moves a centre by 0.1 eV, or by 0.3 for an early metal's d and 0.7 for a metal's p."}, "notes": ["Our DFT code projects the states on free atoms' orbitals, made orthogonal by Löwdin's method, and our own script averages over energy, so counts and shares are approximate.", "A shell's centre is the mean energy of the middle 80% of its filled states, over all its element's atoms, and its marks are the means around their 10% and 90% points. Its count includes its share of the bonds, so a formally empty shell has one too.", "What a shell has below the lowest energy that is counted, as in the 2s bands of N, O and F, is left out, so its count can be short.", "Energies are from the valence-band top, and states are counted down to −12 eV. A shell may have gaps between its marks, so its centre is a mean and needn't be a level. Weight in a distant band can pull a mark far out, and the centre too.", "The shares of the highest filled and the lowest empty state are means over any states that are degenerate with them. Those within 0.3 eV can differ, since a flatter band nearby can outweigh that state.", "The rest of the states lies in shells that aren't named, such as most elements' outer s, or in no orbital, as between the atoms. Most metals' empty p shells aren't projected on, so their neighbours' counts and shares take in part of that weight.", "These states are calculated without spin–orbit coupling, which would split Re 5d.", "The remaining notes are on the crystal's structure and ground state.", "Without a U, the gap in r²SCAN+rVV10 of a compound with moments on an open d shell can be several times too narrow.", "With spin–orbit coupling a gap in r²SCAN+rVV10 is usually too narrow, so it needn't be nearer the real one than the gap without.", "The magnetic orders were compared without spin–orbit coupling, which is strong on Re, and can change which is lowest.", "r²SCAN+rVV10 can choose the wrong magnetic order, or give one to a crystal that really has none."], "caution": "The crystal's structure or ground state is in some doubt; see the notes after the results.", "values": {"filled_shells": {"N 2p": {"electrons_per_atom": 2.3, "centre_eV": -6.65, "lower_mark_eV": -8.0, "upper_mark_eV": -4.6}, "H 1s": {"electrons_per_atom": 0.6, "centre_eV": -5.71, "lower_mark_eV": -9.4, "upper_mark_eV": -4.6}, "Re 5d": {"electrons_per_atom": 4.9, "centre_eV": -2.82, "lower_mark_eV": -4.7, "upper_mark_eV": 0.0}, "C 2p": {"electrons_per_atom": 3.1, "centre_eV": -5.66, "lower_mark_eV": -8.1, "upper_mark_eV": -4.4}, "Cl 3p": {"electrons_per_atom": 5.5, "centre_eV": -2.51, "lower_mark_eV": -4.6, "upper_mark_eV": -1.2}}, "shares_within_0.3_eV_of_the_valence_band_top_percent": {"Re 5d": 55, "Cl 3p": 41, "C 2p": 1, "H 1s": 1, "the rest": 2}, "shares_within_0.3_eV_of_the_conduction_band_bottom_percent": {"Re 5d": 76, "Cl 3p": 19, "H 1s": 1, "C 2p": 1, "the rest": 3}, "shares_of_the_highest_filled_state_percent": {"Re 5d": 55, "Cl 3p": 42, "C 2p": 1, "the rest": 2}, "shares_of_the_lowest_empty_state_percent": {"Re 5d": 76, "Cl 3p": 18, "H 1s": 2, "the rest": 4}, "other_spins_edge_below_the_valence_band_top_eV": 1.2, "other_spins_edge_above_the_conduction_band_bottom_eV": 1.24, "top_and_bottom_have_opposite_spins": true}, "structure": {"cell": {"a": 12.864}, "sites": [["N", "8c", 0.25, 0.25, 0.25], ["H", "96k", 0.1348, 0.1348, 0.2668], ["Re", "4a", 0, 0, 0], ["C", "32f", 0.317, 0.317, 0.317], ["Cl", "24e", 0.1839, 0, 0]], "relaxed_in": "r²SCAN+rVV10", "starting_structure": "a measured one from the Crystallography Open Database"}, "ground_state": {"method": "r²SCAN+rVV10", "program": "our DFT code", "energy_above_hull_meV_per_atom": 100, "magnetic_order": "ferromagnetic", "kind_of_order_is_decided_in_this_method": false}, "notes_on_the_results": {"notes": ["The remaining notes are on the crystal's structure and ground state.", "The magnetic order is undecided, since the lowest states are too close to rank with confidence. The spins lie 9.1 Å or more apart and hardly couple, so they would be paramagnetic at all but the lowest temperatures."]}, "run_times": {"this_property": ["Our DFT code, r²SCAN+rVV10 single point with density of states (41 atoms, 4×4×4 k-mesh, 8×8×8 k-mesh for the density of states, spin-polarised): 53 s on 16 vCPUs (AMD EPYC)."]}}